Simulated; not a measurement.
{"material": "A free film of wurtzite (P6₃mc) ZnO with (10-10) faces, 6 layers of cations thick, in a 2×1 cell, at its crystal's own lattice, with 2 × (H2O taken up) on each face of the cell", "series": ["A free film of wurtzite (P6₃mc) ZnO with (10-10) faces, 6 layers of cations thick, in a 2×1 cell, at its crystal's own lattice, with n × (H2O taken up) on each face of the cell. What changes is the number n.", "A free film of wurtzite (P6₃mc) ZnO with (10-10) faces, 6 layers of cations thick, in a 2×1 cell, at its crystal's own lattice, with both faces ended alike. What changes is the ending.", "A free film of a compound in the phase wurtzite (P6₃mc) with (10-10) faces, 6 layers of cations thick, in a 2×1 cell, at its crystal's own lattice, with 2 × (H2O taken up) on each face of the cell. What changes is the compound."], "method": "Plane-wave PAW DFT in VASP 6.6.1, with static nuclei and a 600 eV cutoff, on a neutral periodic film of Zn24O28H8 with 14 Å of vacuum and a dipole correction. It was cut from the crystal's r²SCAN+rVV10 structure (indexed on a cell of 3.231, 3.231 and 5.200 Å at 90.0°, 90.0° and 120.0°), with a face of 6.461 × 5.200 Å at 90.0°. Energies are on a 3×2 k-mesh that is shifted off Γ. Levels are on a 3×4 one with Γ, which can miss a band's edge, and so are HSE06's energies, as differences from r²SCAN+rVV10's. One-shot HSE06 is HSE06's energy and levels on r²SCAN+rVV10's orbitals, without self-consistency. There is no vibrational energy, substrate or electrode. The learned potential PET-MAD, with an electrostatic term of ours, relaxed 740 arrangements of a face on 2 cuts of the crystal, with the inside held, and then 47 whole films. It also relaxed 2 starts made from the forms that like films take at another thickness or strain, in a smaller cell or in a like compound. With steps from PET-MAD, r²SCAN+rVV10 relaxed 3 structures, and this is the lowest that keeps the phase. The others ended +0.01 and +0.29 eV from it. No larger cell was searched, and no other phase unless this film or a like one fell into it. Its cations were cut only as they can be in the face's smallest cell. Every atom was free, with no symmetry. The other functionals' values are single points on that structure and on its crystal's. By our own marks, a film keeps its phase if at most a twentieth of its middle layers' bonds break, as few are new, and as vectors they lie within 0.28 Å of the crystal's on average. A bond that moves by over 1.2 Å counts as broken.", "known_errors": ["r²SCAN+rVV10's adsorption energies of water, with no vibrations, against 10 heats measured on oxides' powders: 39% off on average (our mark is 25%), and 10 are too large in size; the changes between them are 59% off (mark 50%), and 26 of 33 go the right way. This missed our marks.", "r²SCAN+rVV10's adsorption energies of water and ammonia, with no vibrations, against 6 from thermal desorption off single faces of TiO2 and MgO: 24% off on average (our mark is 25%), and 5 are too large in size; the changes between them are 40% off (mark 50%), and 6 of 6 go the right way. This met our marks.", "r²SCAN+rVV10's surface energies with water, against 7 measured on powders: 62% off on average (our mark is 25%), and 0 are too large in size; the changes between them are 92% off (mark 50%), and 13 of 17 go the right way. This missed our marks.", "The crystals' ionisation energies in HSE06, one-shot or self-consistent, against 9 from photoemission on oxides and GaN: 7% off on average (our mark is 10%), and 3 are too large in size; the changes between them are 71% off (mark 50%), and 24 of 27 go the right way. This missed our marks.", "A search with twice the effort, from another seed, found a lower form, by over 0.02 J/m², in 3 of 34 films with an ending or moved ions that keep their phase. The largest gain was 0.09 J/m², or 8% of their mean surface energy.", "The records give the forms so found, but a film with no such start may have missed as much.", "With hydrogen on the faces, the levels depend on which of several nearly tied arrangements is lowest. In 33 of our first 94 watered films with several forms, those within 0.1 eV of each other differed by over 0.5 eV in the vacuum's step, and by up to 1.9 eV, or 30% of an ionisation energy.", "In PBEsol, Quantum ESPRESSO's energies for each area differ from VASP's by 1.1% on average, in 82 of our bare films.", "On average over the 27 of our bare ZnO films that had both, one-shot HSE06 differs from self-consistent HSE06 by 0.4% in the energy for each area, +0.32 eV (+5.0%) in the ionisation energy and +0.09 eV (+3.4%) in the gap."], "thickness_at_the_crystal's_density_nm": 1.68, "r²SCAN+rVV10_phase": "Of the 48 bonds that its middle has as cut, it has broken 0, and it has made 0 new. As vectors they lie 0.01 Å from the crystal's. The coordination there is 4.0. So it keeps its phase.", "energies": {"about": "The film's energy over that of its crystal and the gases, for the area of its two faces, so it's their mean. The cell takes up 4 H2O, as free molecules at 0 K.", "surface_energy_J_per_m2": {"r²SCAN+rVV10": -0.212, "r²SCAN": -0.283, "PBEsol": -0.271, "LDA": -0.42, "one-shot HSE06": -0.291}, "the_compound's_usual_phase": "wurtzite (P6₃mc)", "the_film's_energy_over_that_phase's_crystal_and_the_gases_meV_per_cation": {"r²SCAN+rVV10": -37.1, "r²SCAN": -49.4, "PBEsol": -47.4, "LDA": -73.3, "one-shot HSE06": -50.8}, "coverage": "5.95 × (H2O taken up) per nm²", "energy_of_the_change_from_the_bare_film_eV": {"for": "each (H2O taken up)", "r²SCAN+rVV10": -1.578, "r²SCAN": -1.468, "PBEsol": -1.332, "LDA": -1.629, "one-shot HSE06": -1.363, "methods_agree_on_the_sign": "yes"}}, "r²SCAN+rVV10_stress": {"about": "The film's stress beyond its crystal's, as the mean of its two faces. It's positive where a face would shrink, and x is along the cell's first axis.", "surface_stress_N_per_m": {"xx": 0.27, "yy": 0.65, "xy": 0.1}}, "r²SCAN+rVV10_polarisation": {"cations'_mean_shift_against_the_anions_along_x_y_and_the_normal_A": {"in_the_crystal": [0.0, 0.624, 0.0], "in_the_film's_middle": [-0.001, 0.625, 0.002]}, "about_that_shift": "The film's is the crystal's, plus the mean change in each middle cation's offset from the centre of the 5 anions that are its nearest in the unstrained crystal.", "that_shift_in_the_middle_along_the_crystal's_as_percent_of_it": 100}, "levels_eV": {"the_top's_vacuum_over_the_bottom's": {"r²SCAN+rVV10": -0.21, "r²SCAN": -0.21, "PBEsol": -0.18, "LDA": -0.18}, "about_the_edges": "Against the vacuum beside each face. The film's own edges are its last filled and first empty levels, wherever in the film they lie. The crystal's edges are those of the bulk, placed by the mean potential at the middle layers' cations, so they leave out surface states and confinement.", "the_film's_own_edges": {"r²SCAN+rVV10": {"top": {"ionisation_energy": 5.14, "electron_affinity": 3.62}, "bottom": {"ionisation_energy": 5.35, "electron_affinity": 3.82}, "gap": 1.53}, "one-shot HSE06": {"top": {"ionisation_energy": 6.21, "electron_affinity": 3.31}, "bottom": {"ionisation_energy": 6.42, "electron_affinity": 3.52}, "gap": 2.9}}, "the_crystal's_edges": {"r²SCAN+rVV10": {"top": {"ionisation_energy": 5.1, "electron_affinity": 3.91}, "bottom": {"ionisation_energy": 5.3, "electron_affinity": 4.12}, "gap": 1.19}, "one-shot HSE06": {"top": {"ionisation_energy": 6.16, "electron_affinity": 3.58}, "bottom": {"ionisation_energy": 6.36, "electron_affinity": 3.78}, "gap": 2.58}}, "change_in_the_crystal's_ionisation_energy_from_the_bare_film_as_the_faces'_mean": {"r²SCAN+rVV10": -1.06, "one-shot HSE06": -1.06, "methods_agree_on_the_sign": "yes"}}, "r²SCAN+rVV10_structure": {"about": "Coordinations are Hoppe's effective ones, with their weighted bond lengths. An anion's charge is Bader's, with its hydrogens'. A face's anions are those down to 1.2 Å under its outer layer of cations.", "space_group_within_0.05_A": "P1", "its_cut_leaves_two_like_faces": true, "the_crystal": {"coordination": 4.0, "bond_A": 1.969, "bader_charge_e": 1.27, "anions": ["4 O on 4 cations at 1.97 Å, -1.27 e"]}, "layers_of_cations_from_the_top": {"coordination": [4.0, 4.0, 4.0, 4.0, 4.0, 4.0], "bond_A": [1.966, 1.97, 1.969, 1.97, 1.97, 1.963], "bader_charge_e": [1.3, 1.27, 1.27, 1.27, 1.27, 1.29]}, "each_face's_anions_and_any_foreign_ones_inside": {"top": ["2 O on 4 cations at 1.97 Å, -1.27 e", "4 OH on 2 cations at 1.96 Å, -0.66 e"], "bottom": ["2 O on 4 cations at 1.97 Å, -1.27 e", "4 OH on 2 cations at 1.96 Å, -0.66 e"]}, "cell_A": [[6.461, 0.0, 0.0], [0.0, 5.2, 0.0], [0.0, 0.0, 33.4]], "fractional_positions": {"H": "0.2498 0.8495 0.7910; 0.7498 0.6626 0.7588; 0.0894 0.4593 0.7526; 0.4099 0.4592 0.7525; 0.4324 0.8851 0.2579; 0.8525 0.9694 0.2491; 0.5129 0.2106 0.2277; 0.9979 0.3705 0.2090", "O": "0.7499 0.8473 0.7630; 0.2498 0.8301 0.7623; 0.5052 0.3628 0.7361; 0.9944 0.3628 0.7361; 0.4987 0.8784 0.6818; 0.0013 0.8785 0.6818; 0.7499 0.3776 0.6537; 0.2500 0.3798 0.6531; 0.7501 0.8798 0.5980; 0.2504 0.8808 0.5977; 0.9997 0.3813 0.5697; 0.5006 0.3813 0.5696; 0.0005 0.8838 0.5141; 0.5009 0.8839 0.5139; 0.2503 0.3846 0.4859; 0.7505 0.3847 0.4858; 0.2502 0.8850 0.4303; 0.7519 0.8853 0.4302; 0.4999 0.3854 0.4021; 0.0000 0.3853 0.4019; 0.5023 0.8850 0.3471; 0.0009 0.8854 0.3460; 0.2482 0.3798 0.3183; 0.7485 0.3900 0.3179; 0.2873 0.8598 0.2644; 0.7410 0.8850 0.2634; 0.9950 0.3584 0.2377; 0.5030 0.3923 0.2327", "Zn": "0.5028 0.9887 0.7384; 0.9969 0.9887 0.7383; 0.4999 0.4996 0.6812; 0.0001 0.4996 0.6812; 0.7499 0.9973 0.6540; 0.2500 0.0003 0.6536; 0.7501 0.4995 0.5978; 0.2503 0.5009 0.5975; 0.9999 0.0013 0.5700; 0.5006 0.0013 0.5699; 0.0002 0.5041 0.5139; 0.5006 0.5041 0.5139; 0.2504 0.0049 0.4862; 0.7511 0.0051 0.4861; 0.2498 0.5052 0.4301; 0.7502 0.5056 0.4300; 0.5008 0.0056 0.4027; 0.0014 0.0053 0.4020; 0.4971 0.5056 0.3462; 0.9995 0.5053 0.3460; 0.7491 0.0116 0.3194; 0.2511 0.0016 0.3182; 0.7467 0.5062 0.2618; 0.2514 0.4832 0.2615"}}, "notes_on_the_results": {"doubts": ["It lies on another cut of the crystal than the one that breaks the fewest bonds, on which it ended higher or left its phase. Its cut leaves part of a rumpled layer on each face, so each of its layers here joins parts of two. Like films may lie on either cut, and a difference between them can be mainly due to that.", "The bare film that its change counts from lies on another cut of the crystal, so that change includes rearranging the film from one cut to the other."]}, "run_times": ["a crystal's r²SCAN+rVV10 relaxation in VASP, with steps from PET-MAD (4 atoms): 283 s on 8 vCPUs (AMD EPYC).", "a search of the faces with the learned potential PET-MAD, 7 runs (24 to 60 atoms): 106 to 422 s each on 16 vCPUs (AMD EPYC, Intel Xeon).", "a film's r²SCAN+rVV10 relaxation in VASP, with steps from PET-MAD, 2 runs (24 atoms): 346 to 435 s each on 16 vCPUs (Intel Xeon).", "a film's r²SCAN+rVV10 relaxation in VASP, with steps from PET-MAD, 5 runs (60 atoms): 740 to 2,929 s each on 32 vCPUs (AMD EPYC, Intel Xeon).", "relaxations with the learned potential PET-MAD, 4 runs (24 to 60 atoms): 14 to 33 s each on 8 vCPUs (AMD EPYC, Intel Xeon).", "a film's single points in VASP, in r²SCAN+rVV10, r²SCAN, PBEsol and the LDA, with Bader's charges by critic2 (60 atoms): 1,190 s on 32 vCPUs (Intel Xeon).", "a film's one-shot HSE06 single point in VASP, after one in r²SCAN+rVV10 (60 atoms): 1,664 s on 32 vCPUs (AMD EPYC).", "a crystal's single points in VASP, in r²SCAN+rVV10, r²SCAN, PBEsol and the LDA, with Bader's charges by critic2, 3 runs (4 to 8 atoms): 141 to 281 s each on 8 vCPUs (AMD EPYC, Intel Xeon).", "a crystal's one-shot HSE06 single point in VASP, after one in r²SCAN+rVV10 (8 atoms): 327 s on 16 vCPUs (AMD EPYC).", "a crystal's one-shot HSE06 single point in VASP, after one in r²SCAN+rVV10, 2 runs (4 atoms): 348 to 370 s each on 8 vCPUs (AMD EPYC).", "a film's single points in VASP, in r²SCAN+rVV10, r²SCAN, PBEsol and the LDA, with Bader's charges by critic2 (24 atoms): 473 s on 16 vCPUs (AMD EPYC).", "a film's r²SCAN+rVV10 single point in VASP, as a triplet (24 atoms): 485 s on 16 vCPUs (Intel Xeon).", "a film's one-shot HSE06 single point in VASP, after one in r²SCAN+rVV10 (24 atoms): 803 s on 16 vCPUs (AMD EPYC).", "a molecule's r²SCAN+rVV10 relaxation in VASP, and its single points in the other functionals (3 atoms): 457 s on 16 vCPUs (AMD EPYC)."]}